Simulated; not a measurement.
{"formula": "Na4CdU3N8", "space_group": "R-3m", "property": "point defect", "of": {"defect": "Mg on Na's site", "site": ["Na", "3a", 0, 0, 0]}, "method": {"name": "r²SCAN supercell at one k-point, searched from several starting structures in PBEsol, corrected for its size, and set against HSE06's band edges", "program": "VASP 6.6.1, with our DFT code for the band edges and the permittivity, and pydefect 0.10.1 for the correction"}, "notes": ["Only the nearest neighbours are listed, so longer bonds may be left out.", "The remaining notes are on the crystal's structure and ground state.", "One of its competing phases is an azide, and r²SCAN makes azides too stable beside N₂. So an azide can seem stable though the real one would release energy by giving off N₂.", "In our tests against measurement, r²SCAN bound U₂N₃ too strongly, by 0.12 to 0.15 eV per atom, though it had UN's formation energy right.", "With spin–orbit coupling a gap in r²SCAN is usually too narrow, so it needn't be nearer the real one than the gap without."], "caution": "Some of these results are doubtful; see the notes after them.", "structure": {"cell": {"a": 6.901, "c": 16.82}, "sites": [["Na", "3a", 0, 0, 0], ["Na", "9e", 0.5, 0, 0], ["Cd", "3b", 0, 0, 0.5], ["U", "9d", 0.5, 0, 0.5], ["N", "6c", 0, 0, 0.23], ["N", "18h", 0.1482, 0.8518, 0.1037]], "relaxed_in": "r²SCAN", "starting_structure": "a calculated one from the Alexandria database"}, "values": {"host_band_gap_eV": 2.27, "stable_charges": [1, 0], "further_charges_may_be_stable": true, "transition_levels": [{"charges": "+1/0", "above_valence_band_eV": 1.92, "below_conduction_band_eV": 0.35, "kind": "electron localised at the defect"}], "formation_energy_with_fermi_level_at_valence_band_top_eV": {"+1": -0.84, "0": 1.07}, "formation_energy_with_fermi_level_in_mid_gap_eV": 0.29, "growth_for_these_energies": {"chemical_potentials_from_elements_at_0_K_eV": {"Mg": -2.01, "Na": -0.3}, "in_equilibrium_with": ["the phases into which the crystal would decompose, in its place", "solid NaCd₂ (structure by analogy)", "solid Na₂Cd₁₁ from the Materials Project", "solid NaN₃ from the Materials Project", "solid NaUN₂ from Alexandria", "solid Na₄MgU₃N₈ from Alexandria"]}, "unpaired_electrons": {"+1": 0, "0": 1}, "capture_of_a_carrier": {"charge_before": 0, "captures": "hole", "zero_phonon_line_eV": 1.92, "relaxation_energy_eV": 0.39, "mean_phonon_energy_meV": 73, "huang_rhys_factor": 5.4, "classical_barrier_to_nonradiative_capture_eV": 1.49, "emission_peak_if_radiative_eV": 1.53, "emission_width_at_300_K_eV": 0.42}}, "ground_state": {"method": "r²SCAN", "program": "our DFT code", "energy_above_hull_meV_per_atom": 27, "magnetic_order": "none"}, "notes_on_the_results": {"notes": ["Charges from +1 to −1 were calculated, in a supercell of 64 atoms whose images lie 9.7 Å apart. There, at one mean-value k-point, away from Γ, VASP relaxed ten defect structures with PBEsol, and then, with r²SCAN, the best at each charge that the defect held. A relaxation stops, often at its first step in the second functional, once it is predicted to gain under 4 meV more in the first or 8 meV in the second, and that gain is counted. One that runs out of steps may have up to 50 meV left. The size correction (after Kumagai and Oba) uses a static permittivity of 9 to 30 by axis. Of two sites it is on the one that is lowest at a charge of +1, by 1.36 eV in PBEsol. Its other charges were started only there, and on another site its levels may differ.", "Aligned by the mean electrostatic potential, HSE06's valence-band top lies 0.42 eV below r²SCAN's, and its conduction-band bottom 0.75 eV above r²SCAN's, whose gap is 1.10 eV with the supercell's settings. These values leave out spin–orbit coupling, which narrows the ground state's gap by 0.21 eV. Unless it is said below, a deep level stays put while those edges move, so its depth changes by that edge's shift.", "At the level (+1/0) the electron is localised on a single U (one with 6 N neighbours). Its energy is taken from the orbital that it fills, in the distorted cell with that orbital empty, since r²SCAN would spread it out, and moves with the conduction-band bottom from r²SCAN to HSE06. It isn't known whether the defect can turn negative, since no starting structure put a second electron into the first one's distortion.", "At a charge of +1, it has 6 N at 2.32 Å, where Na had 6 N at 2.49 Å. At a charge of 0 the defect has the localised electron. 86% of its orbital is on one U. The U's 6 bonds to N, of 2.16 to 2.25 Å, lengthen by between 0.02 and 0.07 Å.", "By these energies the crystal can't form from N₂ at 1000 K and 1 bar (−1.03 eV for N), so, of the growths that its competing phases allow, the one that needs the least of that gas is taken, whether or not it is the best. These energies put the crystal 27 meV per atom above its competing phases of other formulas, which is within the functional's error, so it is taken as level with them, which narrows the chemical potentials' range or fixes them.", "At a charge of 0 the defect can capture a hole from the valence-band top, which frees 1.92 eV. The atoms then move, by 0.8 amu^½ Å in mass-weighted distance, and give 0.39 eV to phonons, so the emission peaks at 1.53 eV. Of that relaxation, 0.18 eV is the correction for the cell's size, mostly for the ions' polarisation beyond it. The motion and its forces are only those within the cell. By the forces that set off that motion, the phonons' mean energy is 73 meV, and so the Huang–Rhys factor is 5.4. That makes the band 0.40 eV wide at half its height in the cold, and 0.42 eV at 300 K. The two states' parabolas cross 1.5 eV up, which is the classical barrier to capture without light. Any error in HSE06's gap passes into these energies. Stiff modes rule the phonons' mean energy, so the Huang–Rhys factor is a lower bound. In our tests in GaN, this method's emission peaks were 0.15 to 0.9 eV too low.", "Much of the conduction-band bottom lies on U, whose 5f levels r²SCAN misplaces, so the defect's levels are less sure than usual. At a charge of −1 the extra electrons spread widely from each of the search's usual starting structures that settled in PBEsol, whose conduction band lies too low. A DX centre isn't ruled out.", "By this method an electron also traps itself in the perfect crystal, by 0.17 eV, so no more than the rest of its depth binds it to the defect.", "With the Fermi level less than 0.84 eV above the valence-band top its energy is below zero, so it would form until it had pushed the Fermi level back.", "The remaining notes are on the crystal's structure and ground state.", "At its size, the gap in r²SCAN is typically 20 to 40% too narrow, by our tests, and can be under half the real one."], "on_the_method": {"known_error": "Twenty donors' levels were 0.15 eV from measured ones on average, but the seven deeper than 0.1 eV were 0.4 off and the worst 1.4; formation energies were 0.5 eV off for Schottky and Frenkel pairs, nearly all in halides, and a like calculation of neutral oxygen vacancies was 0.8 eV off."}}, "run_times": {"this_property": ["Our DFT code, r²SCAN single point (16 atoms, 50 k-points): 9 s on 4 vCPUs (Intel Xeon).", "Our DFT code, HSE06 single point (16 atoms, 4×4×4 k-mesh): 36 s on 16 vCPUs (Intel Xeon).", "Our DFT code, r²SCAN single point with band energies (16 atoms, 108 k-points, bands at 4 k-points): 18 s on 4 vCPUs (Intel Xeon).", "Our DFT code, r²SCAN DFPT Γ-point phonons, permittivity and Born charges with their ground state (16 atoms, 98 k-points, 256-point k-mesh for the field's response in a reduced basis): 19 min on 16 vCPUs (Intel Xeon).", "pydefect, finite-size charge corrections, 13 runs: 2 to 4 s each on 4 vCPUs, summing to 31 s.", "Its runs, timed or not, include those on the perfect crystal, and any on an element, but not those behind its hull of competing phases."]}}